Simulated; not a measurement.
{"formula": "CaPd2P", "space_group": "Pnma", "property": "electric field gradients and quadrupole couplings", "method": {"name": "r²SCAN", "program": "dft", "known_error": "In our tests on 74 crystals, 83 quadrupole couplings of various elements lay typically 10% from the measured ones, and within 25% four times in five, though small ones can be far off."}, "notes": ["The gradients are for atoms at rest. Vzz is the tensor's principal value of largest size. A coupling is the size of eQVzz/h, for the isotope's tabulated quadrupole moment Q (Stone, IAEA, INDC(NDS)-0833, 2021)."], "caution": "Some of these results are doubtful; see the notes after them.", "structure": {"cell": {"a": 7.381, "b": 6.888, "c": 5.435}, "sites": [["Ca", "4c", 0.0221, 0.25, 0.1264], ["Pd", "8d", 0.1716, 0.0502, 0.5953], ["P", "4c", 0.3675, 0.25, 0.8657]], "relaxed_in": "r²SCAN", "starting_structure": "a guess, made by putting other elements into a known structure and scaling its cell"}, "values": {"sites": {"Ca": {"Vzz_1e21_V_per_m2": 1.5, "asymmetry": 0.73, "Vzz_axis": "along b", "isotope": "43Ca", "quadrupole_coupling_size_MHz": 1.48, "highest_NQR_line_MHz": 0.298}, "Pd": {"Vzz_1e21_V_per_m2": null}, "P": {"Vzz_1e21_V_per_m2": -3.05, "asymmetry": 0.92}}}, "ground_state": {"method": "r²SCAN", "program": "dft", "energy_above_hull_meV_per_atom": 35, "magnetic_order": "none"}, "notes_on_the_results": {"notes": ["In 10²¹ V/m², Vzz comes out as +6.38 (asymmetry 0.69) at Pd. That isn't given as a value, since it's what is left of large parts that cancel, on which our codes have disagreed.", "At P, a coarser mesh of k-points may change the gradient by up to a quarter, or by 0.04 × 10²¹ V/m² where it is small.", "Where the asymmetry is near 1, Vzz's sign and axis say little."]}, "run_times": {"this_property": ["r²SCAN single point with electric field gradients, 2 runs (16 atoms): 13 s (336 k-points) and 46 s (672 k-points) on 16 vCPUs (Intel Xeon)."]}}